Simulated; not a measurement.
{"formula": "YPd4Ge2", "space_group": "P4_2/mnm", "property": "relaxed structure and formation energy", "method": {"name": "r²SCAN", "program": "dft", "known_error": "On alloys and other crystals with few anions or none in our tests, it missed measured formation enthalpies by 0.05 eV per atom and volumes by 1.5% on average. Its competing phases and elements may have used any of our builds. Put on one zero, their energies agreed within 0.13 meV per atom in nine of ten, but about one magnetic run in fifty ended in another state."}, "notes": ["A learned potential took the relaxation's first steps, and DFT finished it. No distortion of lower symmetry was looked for, except any that an order of spins or orbitals brings, so the crystal may be unstable against one.", "The hull is built from a list of measured and predicted phases of these elements, in the same method. Most of those were relaxed by a learned potential and then loosely by DFT, which in a few left the potential's cell as it was.", "In our tests the cohesive energies of 22 transition metals missed by 0.4 eV per atom on average, and a compound carries its elements' errors in proportion.", "The states at the Fermi level are averaged over about 0.1 eV.", "The formation energy is relative to hcp Y (ferromagnetic in r²SCAN, unlike the real metal; the moments lower that metal by about 40 meV per Y atom), fcc Pd (ferromagnetic in r²SCAN, unlike the real metal; the moments lower that metal by about 10 meV per Pd atom) and diamond Ge.", "Our list of phases has no other structure of this formula, so none was compared."], "values": {"formation_energy_eV_per_atom": -0.745, "energy_above_hull_meV_per_atom": 20, "cohesive_energy_eV_per_atom": 4.78, "band_gap_eV": 0.0, "states_at_fermi_level_per_eV_per_atom": 0.46, "unenhanced_sommerfeld_coefficient_mJ_per_K2_per_mol_of_atoms": 1.08, "density_g_per_cm3": 9.19, "volume_Å3_per_atom": 17.02, "magnetic_order": "none", "dimensions_of_bonding": 3, "is_polar": false, "nearest_neighbours_Å": {"Pd–Ge": 2.51, "Y–Ge": 3.08}, "neighbours": {"Y": "6 Ge (2 at 3.08 and 4 at 3.14 Å), 12 Pd (8 at 3.27 and 4 at 3.60 Å) and 2 Y at 3.84 Å", "Pd": "3 Ge at 2.51 Å, 6 Pd (1 at 2.78, 4 at 2.86 and 1 at 2.99 Å) and 3 Y (2 at 3.27 and 1 at 3.60 Å)", "Ge": "6 Pd at 2.51 Å and 3 Y (1 at 3.08 and 2 at 3.14 Å)"}, "shortest_distances_of_other_pairs_Å": {"Ge–Ge": 3.84}, "lowest_mixture_of_other_formulas": [{"formula": "YPd5Ge3", "space_group": "Pnma", "share_of_atoms": 0.551, "formation_energy_eV_per_atom": -0.719, "structure_is_by_analogy": true}, {"formula": "Y2Pd9Ge3", "space_group": "C2/c", "share_of_atoms": 0.286, "formation_energy_eV_per_atom": -0.754, "structure_is_from": "Alexandria"}, {"formula": "YPd2Ge", "space_group": "Pnma", "share_of_atoms": 0.163, "formation_energy_eV_per_atom": -0.938, "structure_is_from": "the Materials Project"}], "energy_above_that_mixture_meV_per_atom": 20}, "structure": {"cell": {"a": 7.875, "c": 3.843}, "sites": [["Y", "2a", 0, 0, 0], ["Pd", "8i", 0.1732, 0.5776, 0], ["Ge", "4f", 0.2768, 0.2768, 0]], "relaxed_in": "r²SCAN", "before_relaxation": {"source": "a calculated one from the Alexandria database", "space_group": "P4_2/mnm", "cell": {"a": 7.933, "c": 3.875}, "sites": [["Y", "2a", 0, 0, 0], ["Pd", "8i", 0.1732, 0.5777, 0], ["Ge", "4f", 0.2773, 0.2773, 0]]}}, "notes_on_the_results": {"notes": ["The relaxed crystal is itself among the listed phases, one from Alexandria.", "No lower state came from starting with parallel spins."]}, "run_times": {"relaxation_and_ground_state": ["The learned potential PET-MAD, first guess at the structure, which DFT may not use (14 atoms): 10 s on 4 vCPUs (Intel Xeon).", "r²SCAN single point, 5 runs (14 atoms): from 10 s (160 k-points, light settings) to 21 s (400 k-points) on 4 vCPUs (AMD EPYC), summing to 84 s.", "r²SCAN relaxation (14 atoms, 160 k-points, 5 steps): 11 s on 16 vCPUs (AMD EPYC).", "r²SCAN single point with band energies (14 atoms, 180 k-points, bands at 118 k-points): 15 s on 16 vCPUs (AMD EPYC).", "Together these used 13 vCPU-minutes."]}}